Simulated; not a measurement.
{"formula": "Rb2O2H2SeCl4", "space_group": "Cmc2_1", "property": "large polarons", "method": {"name": "r²SCAN, by Fröhlich's model and Feynman's solution of it, from the band masses, the Born charges and the vibrations at Γ", "program": "dft", "known_error": "In our tests on six simple semiconductors and halides, the electrons' coupling lay within 20% of the value that follows from measurements in five (listed by Devreese, arXiv:cond-mat/0004497) and was half of it in CuCl (whose measured phonon we took from memory), and holes, edges of d or f bands and compounds of Pb, Bi or Po weren't tested."}, "notes": ["Spin–orbit coupling is left out. Where an edge is made of the levels of Se, other than s levels, it can change that carrier's mass severalfold, and the other values change with the mass.", "Masses are in electron masses, at the polar phonons' energy from each band edge, and α is the Fröhlich coupling. The model leaves out short-range forces, which can trap a carrier whatever its α.", "Here k is in the reciprocal vectors of the cell that is given.", "The remaining notes are on the crystal's structure and ground state.", "The gap in r²SCAN is typically 20 to 30% too narrow, by our tests."], "caution": "Some of these results are doubtful; see the notes after them.", "structure": {"cell": {"a": 10.445, "b": 9.981, "c": 9.229}, "sites": [["Rb", "8b", 0.2141, 0.2411, 0], ["O", "4a", 0, 0.04, 0.9975], ["O", "4a", 0, 0.4546, 0.9498], ["H", "4a", 0, 0.0035, 0.4041], ["H", "4a", 0, 0.0331, 0.5663], ["Se", "4a", 0, 0.4876, 0.7785], ["Cl", "4a", 0, 0.2421, 0.7017], ["Cl", "4a", 0, 0.2654, 0.2897], ["Cl", "8b", 0.2376, 0.4955, 0.7492]], "relaxed_in": "r²SCAN", "starting_structure": "a measured one from the Crystallography Open Database"}, "values": {"electron_frohlich_coupling": 5.92, "electron_polaron_binding_meV": null, "electron_polaron_mass_m_e": null, "hole_frohlich_coupling": 7.63, "hole_polaron_binding_meV": null, "hole_polaron_mass_m_e": null, "mean_longitudinal_polar_phonon_meV": 28}, "ground_state": {"method": "r²SCAN", "program": "dft", "energy_above_hull_meV_per_atom": 0, "magnetic_order": "none"}, "notes_on_the_results": {"notes": ["ε∞ is 3.00 and ε₀ is 10.1, and 1/ε∞ − 1/ε₀, as a mean over directions, is 0.227. The longitudinal polar modes that screen most lie between 11 and 56 meV. One mean stands for them only roughly.", "Electrons, at the zone-boundary point k = (0.5, 0.5, 0): the conductivity mass is 0.99, and α uses ⟨√m⟩² = 1.3. Summed over the polar modes, α is 5.92, and with a mean phonon of 27 meV the length √(ħ/2mω) is 10.6 Å. The polaron is bound by 178 meV, and its mass is 28. With the band's anisotropy, the coupling is taken to add to the polaron's mass as α = 7.83 would in a round band. By direction and band, the masses run from about 0.57 to 9.7 or more, so one mass stands for them only roughly. The polaron's binding and mass count as no value, since so strongly coupled a carrier may well trap itself and hop, which a large polaron's model doesn't describe.", "Holes, at the zone-boundary point k = (1, 0, 0): the conductivity mass is 1.9, and α uses ⟨√m⟩² = 2.1. Summed over the polar modes, α is 7.63, and with a mean phonon of 27 meV the length √(ħ/2mω) is 8.1 Å. The polaron is bound by 249 meV, and its mass is 83. With the band's anisotropy, the coupling is taken to add to the polaron's mass as α = 8.45 would in a round band. By direction and band, the masses run from about 1.4 to 5.9 or more, so one mass stands for them only roughly. The polaron's binding and mass count as no value, since so strongly coupled a carrier may well trap itself and hop, which a large polaron's model doesn't describe."]}, "run_times": {"this_property": ["r²SCAN DFPT Γ-point phonons, permittivity and Born charges with their ground state (22 atoms, 32 k-points, further k-points of its own for the field's response): 2.4 min on 16 vCPUs (Intel Xeon).", "r²SCAN single point with band energies, 2 runs (22 atoms, 32 k-points): 26 s (bands at 56 k-points) and 42 s (bands at 91 k-points) on 16 vCPUs (Intel Xeon).", "Together these used 56 vCPU-minutes."]}}